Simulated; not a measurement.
{"material": "amorphous Mg₀.₈Ga₀.₂O₁.₁ on Si", "family": "amorphous insulators on silicon, germanium and other cubic channels", "design": {"channel": "Si", "host": "Mg", "guest": "Ga", "share": 0.2, "nitrogen": 0}, "what": "one periodic stack of amorphous Mg₀.₈Ga₀.₂O₁.₁ and Si(001), with two interfaces", "formula": "Ga14Mg56O93Si88", "method": "A stack is periodic, with two abrupt interfaces on Si(001), and has no native oxide, interlayer, hydrogen or fixed charge. The insulator has just enough extra anions to take the electrons of the faces' cut bonds. The insulator was melted and quenched between the faces by the learned potential PET-MAD, with every mass set to 25 u, under restraints that keep the channel whole, its back bonds free of anions, the anions apart and the film unpolarised. Then r²SCAN relaxed it for up to about eight steps at one k-point, with the channel's inner planes held, and lined up the two sides by the potentials at their atoms. The insulator's edges are medians over 6 cells of the glass alone, which PET-MAD quenched and r²SCAN relaxed. They are from PBE0 with 1/ε∞ of exact exchange, in one snapshot of PET-MAD's zero-point and 300 K vibrations. The channel's edges are HSE06's at r²SCAN's lattice, with the valence edge raised as spin–orbit coupling raises r²SCAN's. The code is our DFT code, but for the channel's lattice and spin–orbit shift and the glass's ε∞, which are VASP's.", "check_against_measurements": {"summary": "This method failed its check, against internal photoemission from one group on 12 channels and photoemission from seven groups on silicon. Between channels, a change in the insulator's conduction edge over the channel's valence edge was 0.68 eV off (root mean square), where 0.5 was allowed and predicting no change gives 0.70. A change of insulator was 0.69 eV off for electrons, against 0.64, and 0.87 for holes, against 0.92. Without silica, both were about twice as far off as predicting no change. Against internal photoemission, the conduction edges of insulators other than silica lay 0.5 eV too low on silicon, on average, and 0.5 eV too high on germanium. Barriers for holes were 0.7 eV too high on average, and Al₂O₃'s and HfO₂'s on silicon 0.9 to 2.3 eV too high. Nine of the alloy channels weren't compared, SiGe among them. The channel's gap, which the barrier for electrons subtracts, is unchecked, as are the density, the permittivity and the bonds.", "properties": {}}, "caveats": ["The potential feels no long-range field, and it sets where the ions near the interface end up, and so the interface's dipole. Melting eight pairs again in r²SCAN moved their mean barriers by up to 0.7 eV, and the standard errors leave that out.", "A stack has a gap if r²SCAN gives it over 0.3 eV at its one k-point. The others are averaged in, and the mean is unsound if they are the majority.", "By our own rule, a cell is partly crystallised if its cations' strongest Bragg peak is over half a perfect crystal's. Glassy ones have 0.15 to 0.4 of it, and some lie between.", "The hybrid's gaps of these glasses can miss those of real films by about 2 eV either way. Silica's is 9.9 eV against a measured 8.9 (Afanas'ev and Stesmans, 2000)."], "against_photoemission": "This very pair wasn't compared. In the check's MgO on Si, the insulator's conduction edge over the channel's valence edge is 0.80 eV below one group's measured value, and the barrier for holes is 0.31 eV above what follows from that group's gap of the insulator. This design may miss by another amount.", "this_stack": {"electron_barrier_ev": 1.025, "hole_barrier_ev": 3.196, "r2scan_gap_at_one_k_point_ev": 1.241}, "mean_of_all_stacks": {"electron_barrier_ev": 0.791, "hole_barrier_ev": 3.429, "percent_with_a_gap": 90.0}, "partly_crystallised": false, "strongest_bragg_peak_of_the_cations": 0.185, "mean_atom_of_the_channel_faces": {"bonds_to_insulator_anions": 2.0, "bonds_to_insulator_cations": 0.125, "bonds_along_the_face": 0.0, "share_with_under_four_bonds": 0.0}, "largest_force_left_ev_angstrom": 0.085, "quench_ps": 14.1, "structure_from_learned_potential": {"lattice_angstrom": [[10.88, 0.0, 0.0], [0.0, 10.88, 0.0], [0.0, 0.0, 32.105]], "sites_fractional": [["Si", 0.0199, 0.0166, 0.4292], ["Si", 0.2411, 0.2151, 0.4291], ["Si", 0.006, 0.5166, 0.4185], ["Si", 0.2336, 0.7181, 0.4235], ["Si", 0.5133, 0.0252, 0.4245], ["Si", 0.7141, 0.2416, 0.4272], ["Si", 0.5247, 0.5203, 0.4241], ["Si", 0.7412, 0.7213, 0.424], ["Si", 0.1297, 0.3661, 0.3863], ["Si", 0.3734, 0.1223, 0.3798], ["Si", 0.1239, 0.8725, 0.3852], ["Si", 0.3816, 0.6245, 0.3814], ["Si", 0.6186, 0.3737, 0.3796], ["Si", 0.8706, 0.1269, 0.3883], ["Si", 0.6285, 0.8755, 0.3862], ["Si", 0.8706, 0.6233, 0.376], ["Si", 0.9975, 0.2492, 0.3421], ["Si", 0.247, 0.9953, 0.3397], ["Si", 0.0015, 0.7529, 0.3389], ["Si", 0.2508, 0.495, 0.3409], ["Si", 0.4956, 0.2486, 0.3379], ["Si", 0.7525, 0.9998, 0.342], ["Si", 0.5026, 0.7559, 0.3402], ["Si", 0.746, 0.4954, 0.3371], ["Si", 0.125, 0.125, 0.2965], ["Si", 0.375, 0.375, 0.2965], ["Si", 0.125, 0.625, 0.2965], ["Si", 0.375, 0.875, 0.2965], ["Si", 0.625, 0.125, 0.2965], ["Si", 0.875, 0.375, 0.2965], ["Si", 0.625, 0.625, 0.2965], ["Si", 0.875, 0.875, 0.2965], ["Si", 0.0, 0.0, 0.2542], ["Si", 0.25, 0.25, 0.2542], ["Si", 0.0, 0.5, 0.2542], ["Si", 0.25, 0.75, 0.2542], ["Si", 0.5, 0.0, 0.2542], ["Si", 0.75, 0.25, 0.2542], ["Si", 0.5, 0.5, 0.2542], ["Si", 0.75, 0.75, 0.2542], ["Si", 0.125, 0.375, 0.2118], ["Si", 0.375, 0.125, 0.2118], ["Si", 0.125, 0.875, 0.2118], ["Si", 0.375, 0.625, 0.2118], ["Si", 0.625, 0.375, 0.2118], ["Si", 0.875, 0.125, 0.2118], ["Si", 0.625, 0.875, 0.2118], ["Si", 0.875, 0.625, 0.2118], ["Si", 0.0, 0.25, 0.1694], ["Si", 0.25, 0.0, 0.1694], ["Si", 0.0, 0.75, 0.1694], ["Si", 0.25, 0.5, 0.1694], ["Si", 0.5, 0.25, 0.1694], ["Si", 0.75, 0.0, 0.1694], ["Si", 0.5, 0.75, 0.1694], ["Si", 0.75, 0.5, 0.1694], ["Si", 0.125, 0.125, 0.1271], ["Si", 0.375, 0.375, 0.1271], ["Si", 0.125, 0.625, 0.1271], ["Si", 0.375, 0.875, 0.1271], ["Si", 0.625, 0.125, 0.1271], ["Si", 0.875, 0.375, 0.1271], ["Si", 0.625, 0.625, 0.1271], ["Si", 0.875, 0.875, 0.1271], ["Si", 0.9965, 0.0031, 0.084], ["Si", 0.2512, 0.2506, 0.0838], ["Si", 0.9975, 0.5014, 0.0844], ["Si", 0.2494, 0.7555, 0.0845], ["Si", 0.4959, 0.0005, 0.0845], ["Si", 0.7521, 0.2511, 0.0835], ["Si", 0.4979, 0.5012, 0.0838], ["Si", 0.7504, 0.7529, 0.0848], ["Si", 0.1253, 0.3788, 0.0424], ["Si", 0.3748, 0.1246, 0.0401], ["Si", 0.124, 0.8818, 0.042], ["Si", 0.3762, 0.6348, 0.0419], ["Si", 0.6239, 0.3748, 0.0414], ["Si", 0.878, 0.129, 0.039], ["Si", 0.6269, 0.8809, 0.0433], ["Si", 0.8791, 0.634, 0.0416], ["Si", 0.0245, 0.2383, 0.9975], ["Si", 0.2285, 0.0196, 0.9975], ["Si", 0.0221, 0.7426, 0.998], ["Si", 0.2277, 0.5305, 0.0033], ["Si", 0.5214, 0.2284, 0.9985], ["Si", 0.7318, 0.0195, 0.9992], ["Si", 0.524, 0.7401, 0.9998], ["Si", 0.7344, 0.523, 0.0035], ["O", 0.4681, 0.2654, 0.9538], ["Mg", 0.1072, 0.6434, 0.4926], ["Mg", 0.9857, 0.2454, 0.6763], ["Mg", 0.2516, 0.3415, 0.8456], ["Mg", 0.97, 0.5564, 0.6612], ["O", 0.6887, 0.1293, 0.7981], ["O", 0.1329, 0.5081, 0.5313], ["Mg", 0.436, 0.1527, 0.9053], ["O", 0.6726, 0.5284, 0.747], ["Mg", 0.6448, 0.0068, 0.7539], ["O", 0.2506, 0.1783, 0.8067], ["O", 0.4198, 0.6114, 0.752], ["Mg", 0.1283, 0.8018, 0.66], ["Mg", 0.5863, 0.5175, 0.6465], ["O", 0.6501, 0.6007, 0.4383], ["O", 0.283, 0.2457, 0.8976], ["Mg", 0.3434, 0.0168, 0.778], ["O", 0.8533, 0.3939, 0.5413], ["O", 0.196, 0.514, 0.6159], ["Mg", 0.1305, 0.1859, 0.9193], ["O", 0.0159, 0.8688, 0.6191], ["O", 0.7299, 0.7699, 0.793], ["Mg", 0.7914, 0.4327, 0.7115], ["Mg", 0.3128, 0.2778, 0.7561], ["Mg", 0.4234, 0.003, 0.6881], ["Ga", 0.664, 0.7704, 0.8449], ["O", 0.9199, 0.5783, 0.804], ["Mg", 0.2531, 0.489, 0.6779], ["Mg", 0.0204, 0.6366, 0.7441], ["O", 0.2939, 0.4978, 0.8762], ["Mg", 0.7397, 0.6922, 0.7366], ["Mg", 0.1091, 0.8948, 0.9162], ["O", 0.7756, 0.8533, 0.5554], ["O", 0.7198, 0.938, 0.8616], ["O", 0.6446, 0.6803, 0.6166], ["O", 0.9972, 0.8069, 0.7614], ["Mg", 0.4819, 0.2906, 0.479], ["O", 0.8288, 0.404, 0.8668], ["Mg", 0.7612, 0.2916, 0.6319], ["Mg", 0.8482, 0.1631, 0.7699], ["O", 0.4136, 0.5873, 0.659], ["Mg", 0.9045, 0.4197, 0.9234], ["O", 0.6722, 0.4305, 0.6012], ["Mg", 0.7747, 0.4672, 0.7971], ["Ga", 0.6139, 0.8111, 0.6514], ["Mg", 0.748, 0.054, 0.6736], ["O", 0.2072, 0.9277, 0.8068], ["O", 0.8755, 0.1433, 0.6453], ["Mg", 0.2538, 0.422, 0.5651], ["O", 0.4944, 0.3118, 0.7492], ["Mg", 0.043, 0.3306, 0.7664], ["Mg", 0.398, 0.6254, 0.5045], ["Mg", 0.1921, 0.5926, 0.9126], ["Mg", 0.3822, 0.9253, 0.6007], ["Mg", 0.7252, 0.2556, 0.5362], ["O", 0.1951, 0.4202, 0.7375], ["Mg", 0.6346, 0.5977, 0.9284], ["O", 0.9001, 0.3922, 0.6623], ["Mg", 0.1351, 0.8788, 0.5649], ["O", 0.275, 0.4879, 0.9587], ["O", 0.4666, 0.4779, 0.4691], ["O", 0.6887, 0.5739, 0.5332], ["O", 0.1762, 0.6672, 0.7871], ["Mg", 0.1696, 0.0975, 0.7039], ["O", 0.4945, 0.9821, 0.8942], ["Mg", 0.1564, 0.7778, 0.8374], ["O", 0.4867, 0.7628, 0.5254], ["Mg", 0.5705, 0.2595, 0.8022], ["O", 0.7262, 0.7194, 0.8968], ["Mg", 0.9033, 0.7572, 0.8076], ["O", 0.0711, 0.0514, 0.8828], ["Mg", 0.3734, 0.8582, 0.9152], ["Ga", 0.2697, 0.5382, 0.7733], ["Ga", 0.5178, 0.2584, 0.6941], ["O", 0.6705, 0.1671, 0.5964], ["O", 0.5071, 0.7107, 0.8383], ["Mg", 0.9093, 0.7121, 0.9047], ["O", 0.0838, 0.3705, 0.825], ["O", 0.9751, 0.9788, 0.4763], ["O", 0.7679, 0.9546, 0.9566], ["O", 0.8739, 0.6049, 0.7095], ["O", 0.0682, 0.2294, 0.5084], ["O", 0.7313, 0.3204, 0.4697], ["O", 0.449, 0.8525, 0.6519], ["Mg", 0.9747, 0.972, 0.7411], ["O", 0.6439, 0.3608, 0.6777], ["Mg", 0.7719, 0.4969, 0.4848], ["O", 0.1339, 0.1711, 0.6489], ["O", 0.2583, 0.959, 0.9521], ["O", 0.7299, 0.9217, 0.6324], ["O", 0.0675, 0.0469, 0.5619], ["O", 0.5393, 0.4757, 0.9019], ["O", 0.2459, 0.7708, 0.6043], ["Mg", 0.6512, 0.364, 0.8741], ["O", 0.5794, 0.0964, 0.6995], ["O", 0.271, 0.7159, 0.4728], ["O", 0.1237, 0.6332, 0.9877], ["Ga", 0.7973, 0.5175, 0.5763], ["O", 0.9912, 0.7971, 0.9521], ["O", 0.5102, 0.966, 0.7975], ["O", 0.3306, 0.1176, 0.7264], ["O", 0.9958, 0.2882, 0.9503], ["O", 0.302, 0.2524, 0.5748], ["O", 0.3119, 0.2373, 0.4728], ["O", 0.3969, 0.5409, 0.562], ["O", 0.1108, 0.6241, 0.43], ["O", 0.8589, 0.3434, 0.762], ["O", 0.3652, 0.4277, 0.8022], ["Mg", 0.4529, 0.5377, 0.8513], ["O", 0.948, 0.4941, 0.465], ["Ga", 0.1269, 0.0716, 0.825], ["Mg", 0.4934, 0.1672, 0.5793], ["O", 0.393, 0.0845, 0.6305], ["Mg", 0.431, 0.7285, 0.7005], ["Mg", 0.1832, 0.8287, 0.7517], ["Mg", 0.8938, 0.8395, 0.5088], ["Ga", 0.7086, 0.009, 0.5749], ["Mg", 0.0092, 0.3907, 0.5121], ["O", 0.8088, 0.0229, 0.7298], ["Mg", 0.2161, 0.1415, 0.533], ["Mg", 0.645, 0.894, 0.9195], ["O", 0.3685, 0.3225, 0.6688], ["Mg", 0.3787, 0.3979, 0.9217], ["O", 0.6047, 0.4328, 0.8182], ["O", 0.9129, 0.6143, 0.6039], ["O", 0.1234, 0.9293, 0.7033], ["Mg", 0.0784, 0.6215, 0.5774], ["O", 0.2252, 0.7699, 0.8943], ["O", 0.137, 0.1086, 0.4357], ["Mg", 0.5565, 0.4564, 0.5543], ["O", 0.0403, 0.7539, 0.5335], ["Mg", 0.9033, 0.9855, 0.8565], ["Ga", 0.4386, 0.9195, 0.5179], ["O", 0.6116, 0.7828, 0.7086], ["O", 0.6248, 0.6262, 0.9907], ["O", 0.0097, 0.5558, 0.8984], ["O", 0.8045, 0.0952, 0.5317], ["O", 0.5357, 0.989, 0.5614], ["Ga", 0.3328, 0.6253, 0.6096], ["O", 0.5945, 0.1496, 0.4411], ["O", 0.9664, 0.0607, 0.8046], ["Ga", 0.5927, 0.0428, 0.8433], ["O", 0.6284, 0.126, 0.9891], ["Ga", 0.9666, 0.1029, 0.5201], ["O", 0.9784, 0.8164, 0.8597], ["Ga", 0.5239, 0.4781, 0.7664], ["Mg", 0.856, 0.7961, 0.6077], ["Mg", 0.6381, 0.7347, 0.5542], ["O", 0.363, 0.8574, 0.7386], ["Ga", 0.9771, 0.4793, 0.8465], ["O", 0.7763, 0.4927, 0.9559], ["Ga", 0.2883, 0.2159, 0.6317], ["O", 0.0336, 0.1797, 0.7316], ["O", 0.129, 0.131, 0.9823], ["Mg", 0.0108, 0.0522, 0.6199], ["O", 0.8142, 0.7522, 0.4653], ["O", 0.1258, 0.6377, 0.6891], ["Mg", 0.4722, 0.7853, 0.783], ["O", 0.4463, 0.9723, 0.4648], ["O", 0.295, 0.9689, 0.5447], ["O", 0.5539, 0.2071, 0.8615], ["O", 0.5047, 0.7837, 0.9513], ["O", 0.5446, 0.2891, 0.5342]]}, "structure_after_r2scan": {"lattice_angstrom": [[10.88, 0.0, 0.0], [0.0, 10.88, 0.0], [0.0, 0.0, 32.105]], "sites_fractional": [["Si", 0.0198, 0.0158, 0.4279], ["Si", 0.2393, 0.215, 0.4282], ["Si", 0.0066, 0.5167, 0.4177], ["Si", 0.2333, 0.7181, 0.4229], ["Si", 0.5139, 0.0265, 0.4238], ["Si", 0.7155, 0.2418, 0.4266], ["Si", 0.5244, 0.5207, 0.4232], ["Si", 0.7424, 0.7204, 0.4231], ["Si", 0.1292, 0.3658, 0.3862], ["Si", 0.3733, 0.1225, 0.3794], ["Si", 0.124, 0.8719, 0.3848], ["Si", 0.3815, 0.6253, 0.3809], ["Si", 0.6189, 0.3727, 0.3795], ["Si", 0.8708, 0.1264, 0.388], ["Si", 0.6295, 0.8763, 0.3865], ["Si", 0.8709, 0.623, 0.3753], ["Si", 0.9977, 0.2488, 0.3417], ["Si", 0.2467, 0.9954, 0.3392], ["Si", 0.0021, 0.7524, 0.3383], ["Si", 0.2503, 0.4948, 0.3407], ["Si", 0.4958, 0.2482, 0.3375], ["Si", 0.7523, 0.9999, 0.3415], ["Si", 0.5036, 0.7566, 0.3399], ["Si", 0.7455, 0.4952, 0.3368], ["Si", 0.125, 0.125, 0.2965], ["Si", 0.375, 0.375, 0.2965], ["Si", 0.125, 0.625, 0.2965], ["Si", 0.375, 0.875, 0.2965], ["Si", 0.625, 0.125, 0.2965], ["Si", 0.875, 0.375, 0.2965], ["Si", 0.625, 0.625, 0.2965], ["Si", 0.875, 0.875, 0.2965], ["Si", 0.0, 0.0, 0.2542], ["Si", 0.25, 0.25, 0.2542], ["Si", 0.0, 0.5, 0.2542], ["Si", 0.25, 0.75, 0.2542], ["Si", 0.5, 0.0, 0.2542], ["Si", 0.75, 0.25, 0.2542], ["Si", 0.5, 0.5, 0.2542], ["Si", 0.75, 0.75, 0.2542], ["Si", 0.125, 0.375, 0.2118], ["Si", 0.375, 0.125, 0.2118], ["Si", 0.125, 0.875, 0.2118], ["Si", 0.375, 0.625, 0.2118], ["Si", 0.625, 0.375, 0.2118], ["Si", 0.875, 0.125, 0.2118], ["Si", 0.625, 0.875, 0.2118], ["Si", 0.875, 0.625, 0.2118], ["Si", 0.0, 0.25, 0.1694], ["Si", 0.25, 0.0, 0.1694], ["Si", 0.0, 0.75, 0.1694], ["Si", 0.25, 0.5, 0.1694], ["Si", 0.5, 0.25, 0.1694], ["Si", 0.75, 0.0, 0.1694], ["Si", 0.5, 0.75, 0.1694], ["Si", 0.75, 0.5, 0.1694], ["Si", 0.125, 0.125, 0.1271], ["Si", 0.375, 0.375, 0.1271], ["Si", 0.125, 0.625, 0.1271], ["Si", 0.375, 0.875, 0.1271], ["Si", 0.625, 0.125, 0.1271], ["Si", 0.875, 0.375, 0.1271], ["Si", 0.625, 0.625, 0.1271], ["Si", 0.875, 0.875, 0.1271], ["Si", 0.9972, 0.0027, 0.084], ["Si", 0.2516, 0.2495, 0.0838], ["Si", 0.9981, 0.5007, 0.0844], ["Si", 0.2496, 0.7548, 0.0847], ["Si", 0.4968, 0.9997, 0.0845], ["Si", 0.7518, 0.2507, 0.0835], ["Si", 0.4983, 0.501, 0.0839], ["Si", 0.7509, 0.7519, 0.0849], ["Si", 0.1261, 0.3778, 0.0422], ["Si", 0.3756, 0.1235, 0.0399], ["Si", 0.1242, 0.8802, 0.0419], ["Si", 0.3763, 0.6343, 0.042], ["Si", 0.623, 0.3736, 0.0412], ["Si", 0.8775, 0.1278, 0.039], ["Si", 0.6277, 0.8794, 0.0433], ["Si", 0.8791, 0.633, 0.0416], ["Si", 0.0252, 0.2364, 0.998], ["Si", 0.2294, 0.0176, 0.9976], ["Si", 0.0226, 0.7402, 0.9982], ["Si", 0.2288, 0.5291, 0.0034], ["Si", 0.522, 0.2263, 0.9983], ["Si", 0.7323, 0.0175, 0.9991], ["Si", 0.5248, 0.7386, 0.0001], ["Si", 0.7339, 0.5221, 0.0039], ["O", 0.4687, 0.2613, 0.9532], ["Mg", 0.1051, 0.6423, 0.4919], ["Mg", 0.9847, 0.2459, 0.6755], ["Mg", 0.2507, 0.3379, 0.8451], ["Mg", 0.9681, 0.5572, 0.6603], ["O", 0.6881, 0.1272, 0.7969], ["O", 0.1323, 0.5071, 0.5303], ["Mg", 0.4355, 0.1483, 0.9045], ["O", 0.6722, 0.5274, 0.7463], ["Mg", 0.6445, 0.0056, 0.7526], ["O", 0.2513, 0.1758, 0.8063], ["O", 0.4205, 0.6089, 0.7509], ["Mg", 0.1286, 0.8026, 0.6592], ["Mg", 0.5846, 0.5174, 0.646], ["O", 0.6489, 0.6019, 0.4372], ["O", 0.2824, 0.2422, 0.8974], ["Mg", 0.3438, 0.0152, 0.7771], ["O", 0.8542, 0.394, 0.5415], ["O", 0.1957, 0.515, 0.6148], ["Mg", 0.1315, 0.1803, 0.9195], ["O", 0.0158, 0.8696, 0.6185], ["O", 0.7325, 0.7646, 0.7934], ["Mg", 0.7901, 0.4325, 0.7105], ["Mg", 0.3121, 0.2766, 0.7561], ["Mg", 0.4228, 0.0024, 0.6871], ["Ga", 0.6627, 0.768, 0.8445], ["O", 0.9209, 0.5733, 0.8043], ["Mg", 0.2536, 0.4886, 0.6767], ["Mg", 0.0205, 0.6356, 0.7424], ["O", 0.2937, 0.4932, 0.8758], ["Mg", 0.7388, 0.6916, 0.7364], ["Mg", 0.1074, 0.8899, 0.9154], ["O", 0.7756, 0.8536, 0.5544], ["O", 0.7202, 0.9358, 0.8612], ["O", 0.6446, 0.6802, 0.6161], ["O", 0.9967, 0.8035, 0.7609], ["Mg", 0.4788, 0.2924, 0.4781], ["O", 0.8294, 0.3974, 0.8677], ["Mg", 0.7588, 0.2914, 0.631], ["Mg", 0.8484, 0.1612, 0.7692], ["O", 0.4128, 0.5881, 0.6581], ["Mg", 0.906, 0.4173, 0.9241], ["O", 0.6698, 0.4312, 0.6005], ["Mg", 0.7743, 0.4656, 0.7958], ["Ga", 0.6144, 0.8119, 0.6506], ["Mg", 0.7484, 0.0531, 0.6729], ["O", 0.2069, 0.926, 0.8062], ["O", 0.8742, 0.1442, 0.6443], ["Mg", 0.2542, 0.4229, 0.5642], ["O", 0.4936, 0.3102, 0.7484], ["Mg", 0.0423, 0.3294, 0.7657], ["Mg", 0.3976, 0.6266, 0.5036], ["Mg", 0.193, 0.5897, 0.912], ["Mg", 0.3827, 0.9249, 0.5994], ["Mg", 0.7251, 0.2564, 0.5354], ["O", 0.1955, 0.4198, 0.7365], ["Mg", 0.636, 0.5916, 0.928], ["O", 0.899, 0.3929, 0.6613], ["Mg", 0.1345, 0.8783, 0.5639], ["O", 0.2783, 0.4885, 0.9587], ["O", 0.4664, 0.4798, 0.4686], ["O", 0.6893, 0.575, 0.5326], ["O", 0.1788, 0.666, 0.7867], ["Mg", 0.169, 0.0973, 0.7031], ["O", 0.4938, 0.978, 0.8932], ["Mg", 0.1579, 0.7756, 0.8371], ["O", 0.4866, 0.7635, 0.5245], ["Mg", 0.5698, 0.2566, 0.8014], ["O", 0.7253, 0.7154, 0.8962], ["Mg", 0.9055, 0.7522, 0.8077], ["O", 0.0719, 0.0481, 0.8822], ["Mg", 0.373, 0.8566, 0.9153], ["Ga", 0.2709, 0.5368, 0.7723], ["Ga", 0.5164, 0.2569, 0.6933], ["O", 0.6696, 0.1686, 0.5949], ["O", 0.5065, 0.7071, 0.8377], ["Mg", 0.9088, 0.7082, 0.9045], ["O", 0.0824, 0.3643, 0.8245], ["O", 0.9723, 0.9769, 0.4747], ["O", 0.7676, 0.9541, 0.956], ["O", 0.8729, 0.6051, 0.7087], ["O", 0.0654, 0.2275, 0.5064], ["O", 0.735, 0.3216, 0.469], ["O", 0.4495, 0.8525, 0.6508], ["Mg", 0.9738, 0.9682, 0.7406], ["O", 0.6429, 0.3596, 0.6771], ["Mg", 0.773, 0.4994, 0.484], ["O", 0.1332, 0.1708, 0.6478], ["O", 0.2575, 0.9595, 0.9516], ["O", 0.7298, 0.9226, 0.6312], ["O", 0.0645, 0.0454, 0.5603], ["O", 0.5391, 0.4712, 0.9015], ["O", 0.2469, 0.7725, 0.6029], ["Mg", 0.6512, 0.3597, 0.8737], ["O", 0.5789, 0.0953, 0.6982], ["O", 0.2696, 0.7168, 0.4724], ["O", 0.1237, 0.6308, 0.9879], ["Ga", 0.7958, 0.5177, 0.576], ["O", 0.9908, 0.7928, 0.9519], ["O", 0.5105, 0.9626, 0.7967], ["O", 0.3305, 0.1174, 0.7255], ["O", 0.997, 0.2841, 0.9503], ["O", 0.3006, 0.2526, 0.5736], ["O", 0.3092, 0.2387, 0.4721], ["O", 0.3968, 0.5424, 0.5611], ["O", 0.1102, 0.6252, 0.4293], ["O", 0.8583, 0.342, 0.7607], ["O", 0.3641, 0.4254, 0.8016], ["Mg", 0.4525, 0.5339, 0.8511], ["O", 0.9492, 0.4938, 0.4643], ["Ga", 0.1268, 0.0699, 0.8244], ["Mg", 0.4932, 0.1678, 0.5779], ["O", 0.3909, 0.0833, 0.6294], ["Mg", 0.4319, 0.7284, 0.6998], ["Mg", 0.1832, 0.8271, 0.7512], ["Mg", 0.8935, 0.8375, 0.5079], ["Ga", 0.7077, 0.0096, 0.5737], ["Mg", 0.0085, 0.3892, 0.5113], ["O", 0.8088, 0.0211, 0.7289], ["Mg", 0.2137, 0.1407, 0.5318], ["Mg", 0.6443, 0.8921, 0.9192], ["O", 0.3699, 0.3232, 0.6666], ["Mg", 0.3783, 0.3942, 0.9216], ["O", 0.6054, 0.4289, 0.8176], ["O", 0.9117, 0.6151, 0.6029], ["O", 0.124, 0.9287, 0.7031], ["Mg", 0.0771, 0.6197, 0.5764], ["O", 0.2263, 0.767, 0.894], ["O", 0.1378, 0.1062, 0.435], ["Mg", 0.556, 0.4574, 0.5533], ["O", 0.0392, 0.7527, 0.533], ["Mg", 0.9041, 0.9827, 0.8559], ["Ga", 0.4375, 0.9202, 0.5169], ["O", 0.6129, 0.7834, 0.7077], ["O", 0.6237, 0.624, 0.9903], ["O", 0.0106, 0.552, 0.8981], ["O", 0.802, 0.0953, 0.5302], ["O", 0.5351, 0.9892, 0.5603], ["Ga", 0.332, 0.6266, 0.6088], ["O", 0.5955, 0.1505, 0.4406], ["O", 0.9666, 0.0582, 0.8039], ["Ga", 0.5938, 0.0401, 0.8421], ["O", 0.629, 0.1242, 0.9887], ["Ga", 0.964, 0.1014, 0.5183], ["O", 0.9797, 0.8131, 0.86], ["Ga", 0.5241, 0.4758, 0.7656], ["Mg", 0.8563, 0.7973, 0.6066], ["Mg", 0.6376, 0.7355, 0.5537], ["O", 0.3627, 0.8557, 0.738], ["Ga", 0.9766, 0.4731, 0.8466], ["O", 0.7774, 0.4907, 0.9564], ["Ga", 0.2876, 0.2155, 0.6304], ["O", 0.0342, 0.18, 0.7308], ["O", 0.13, 0.1296, 0.9833], ["Mg", 0.0093, 0.0531, 0.6186], ["O", 0.8165, 0.7461, 0.4649], ["O", 0.1253, 0.6378, 0.688], ["Mg", 0.4675, 0.7825, 0.7831], ["O", 0.4446, 0.9744, 0.464], ["O", 0.2941, 0.9696, 0.5436], ["O", 0.5539, 0.2035, 0.8608], ["O", 0.5035, 0.7838, 0.9519], ["O", 0.5442, 0.2903, 0.533]]}, "definitions": "The barrier for holes is the channel's valence edge less the insulator's, and that for electrons is the insulator's conduction edge less the channel's. By our own rule, the glass's valence edge passes over one filled level for every 20 anions, which in oxides usually puts it 0.2 to 0.7 eV under the highest, and with nitrogen can put it further. Its conduction edge passes over up to as many empty levels that are spread over fewer than ten atoms.", "run_times": ["r²SCAN and HSE06 on the channel's crystal in our DFT code (8 atoms): 26 s on 16 vCPUs (Intel Xeon).", "melt, quench and vibrations of the glass with PET-MAD, 6 runs (126 atoms): 2,726 to 3,379 s each on 4 vCPUs (AMD EPYC).", "r²SCAN relaxation of the glass in our DFT code, 6 runs (126 atoms): 96 to 227 s each on 16 vCPUs (AMD EPYC).", "levels of the glass in our DFT code, once with HSE06 and twice with dielectric-dependent PBE0, 6 runs (126 atoms): 321 to 551 s each on 16 vCPUs (AMD EPYC).", "melt and quench of the insulator on the channel with PET-MAD, 10 runs (251 atoms): 647 to 2,565 s each on 16 vCPUs (AMD EPYC, Intel Xeon).", "r²SCAN relaxation of the stack in our DFT code, 10 runs (251 atoms): 92 to 632 s each on 16 vCPUs (AMD EPYC, Intel Xeon)."]}